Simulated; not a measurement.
{"formula": "C11H14BrNO2", "space_group": "P-1", "property": "effective masses", "method": {"name": "r²SCAN+rVV10 without spin–orbit coupling or phonons, as the bare bands' conductivity masses, averaged over each edge's carriers at 300 K", "program": "The DFT code and BoltzTraP2 26.3.1"}, "notes": ["A carrier's mass is the harmonic mean over directions.", "The distance to the next band is the least at one k-point, among the states within 0.1 eV of the edge.", "A density-of-states mass gives the effective density of states at 300 K, and can lie under the conductivity mass where a band isn't parabolic.", "Values are capped at 50 mₑ. A heavier mass is only rough, and the interpolation's noise can make it far too light.", "Coordinates of k are in the reciprocal axes of the conventional cell.", "The remaining notes are on the crystal's structure and ground state.", "In a crystal of molecules, the gap in r²SCAN+rVV10 was typically 35 to 45% narrower than by G₀W₀ in our tests."], "caution": "Some of these results are doubtful; see the notes after them.", "structure": {"cell": {"a": 7.192, "b": 8.332, "c": 9.55, "alpha": 76.55, "beta": 77.13, "gamma": 79.41}, "sites": [["C", "2i", 0.0128, 0.2113, 0.0459], ["C", "2i", 0.0182, 0.6375, 0.3225], ["C", "2i", 0.0402, 0.246, 0.5885], ["C", "2i", 0.0776, 0.784, 0.4966], ["C", "2i", 0.2056, 0.5522, 0.3134], ["C", "2i", 0.2029, 0.2386, 0.0766], ["C", "2i", 0.2639, 0.6993, 0.4864], ["C", "2i", 0.282, 0.4204, 0.2234], ["C", "2i", 0.303, 0.0736, 0.1523], ["C", "2i", 0.3285, 0.5869, 0.3935], ["C", "2i", 0.3358, 0.3034, 0.9327], ["H", "2i", 0.0263, 0.8715, 0.5692], ["H", "2i", 0.0165, 0.4219, 0.181], ["H", "2i", 0.042, 0.1276, -0.0312], ["H", "2i", 0.0675, 0.6716, 1.0005], ["H", "2i", 0.083, 0.3854, 0.7369], ["H", "2i", 0.078, 0.8449, 0.8532], ["H", "2i", 0.2138, 0.0259, 0.2569], ["H", "2i", 0.3532, 0.5325, 0.8292], ["H", "2i", 0.3244, -0.0184, 0.0832], ["H", "2i", 0.3582, 0.723, 0.5512], ["H", "2i", 0.3611, 0.2102, 0.8635], ["H", "2i", 0.442, 0.0872, 0.1725], ["H", "2i", 0.4747, 0.5236, 0.3828], ["H", "2i", 0.474, 0.3158, 0.956], ["O", "2i", 0.2524, 0.4593, 0.859], ["O", "2i", 0.4563, 0.3643, 0.2032], ["N", "2i", 0.1543, 0.3636, 0.1707], ["Br", "2i", 0.2911, 0.1219, 0.5843]], "relaxed_in": "r²SCAN+rVV10", "starting_structure": "a measured one from the Crystallography Open Database"}, "values": {"electron_mass_mₑ": 21, "electron_masses_by_direction_mₑ": {"at 10° from [1−10]": 9.9, "at 21° from [110]": 36, "at 9° from c": "over 50"}, "electron_density_of_states_mass_mₑ": 14, "effective_density_of_conduction_states_at_300_K_per_cm3": 1.3e+21, "conduction_bottom_at": "zone-boundary point k = (0, 0, 0.5)", "distance_to_the_next_conduction_band_eV": 0.0, "hole_mass_mₑ": 6.6, "hole_masses_by_direction_mₑ": {"at 18° from [1−1−1]": 3.3, "at 15° from [1−11]": 8.5, "at 9° from [110]": 30}, "hole_density_of_states_mass_mₑ": 6.9, "effective_density_of_valence_states_at_300_K_per_cm3": 4.5e+20, "valence_top_at": "zone-boundary point k = (0.5, 0, 0)", "distance_to_the_next_valence_band_eV": 0.0}, "ground_state": {"method": "r²SCAN+rVV10", "program": "dft", "energy_above_hull_meV_per_atom": 188, "magnetic_order": "none"}, "notes_on_the_results": {"notes": ["Electrons, whose edge lies at the zone-boundary point k = (0, 0, 0.5): 9.92 mₑ at 10° from [1−10], 35.9 at 21° from [110] and 85 at 9° from c, with a harmonic mean of 21.4. Their density-of-states mass, with all bands and valleys, is 13.6 mₑ. At the edge's own wavevector, the next band lies 0.05 eV higher. Among the states within 0.1 eV of the edge, that vertical distance falls to zero.", "HSE06 puts the valence top at zone-boundary point k = (0, 0, 0.5), so the holes' masses may differ from these.", "The remaining notes are on the crystal's structure and ground state.", "Its volume ends 7% smaller than in the measured structure from which it began. The calculation leaves out thermal and zero-point expansion."], "on_the_method": {"known_error": "We have no test on crystals of molecules or on bands as narrow as its electrons' and holes', whose masses depend strongly on the functional, and whose real carriers often hop as small polarons."}}, "run_times": {"this_property": ["r²SCAN+rVV10 single point with band energies, 6 runs (58 atoms, 18 k-points): from 7 s (bands at 1 k-point) to 37 s (bands at 320 k-points) on 16 vCPUs (AMD EPYC), summing to 2.5 min.", "BoltzTraP2, band interpolation and Boltzmann transport (58 atoms, 8 bands, 448 irreducible k-points): 6 s on 4 vCPUs (Intel Xeon).", "Together these used 41 vCPU-minutes."]}}